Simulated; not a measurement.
{"formula": "CsMoO3(IO3)", "space_group": "Pna2_1", "property": "elastic stiffness", "method": {"name": "r²SCAN, from the stresses under strains of about 1% with the atoms relaxed, at 0 K", "program": "dft", "known_error": "In our tests of r²SCAN on semiconductors and insulators without moments, the bulk modulus was typically 6% from the measured one (167 crystals), and the shear modulus 4%, mostly too high (57)."}, "notes": ["The constants are the independent ones, in Voigt's notation, with x along a and y in the plane of a and b.", "The first three moduli are a polycrystal's, as Hill's means of Reuss's and Voigt's bounds, and they give the sound speeds and the Debye temperature. The hydrostatic bulk modulus is a single crystal's, in the limit of zero pressure. The minimum conductivity is Cahill's estimate of what vibrations alone would carry in the same solid fully disordered, at high temperature, and isn't the crystal's.", "An elastically stable crystal can still have unstable vibrations.", "The values leave out spin–orbit coupling.", "The remaining notes are on the crystal's structure and ground state.", "The gap in r²SCAN is typically 20 to 30% too narrow, by our tests."], "values": {"bulk_modulus_GPa": 34.7, "shear_modulus_GPa": 19.4, "young_modulus_GPa": 49.0, "poisson_ratio": 0.26, "elastically_stable": true, "elastic_constants_GPa": {"C11": 49.6, "C12": 17.8, "C13": 20.3, "C22": 68.6, "C23": 22.3, "C33": 81.5, "C44": 21.9, "C55": 18.1, "C66": 13.3}, "density_g_per_cm3": 4.85, "hydrostatic_bulk_modulus_GPa": 33.9, "bulk_modulus_bounds_GPa": [33.9, 35.6], "shear_modulus_bounds_GPa": [18.8, 19.9], "universal_anisotropy_index": 0.36, "bulk_over_shear_modulus": 1.79, "young_moduli_along_x_y_z_GPa": [42.1, 59.1, 69.6], "linear_compressibilities_along_x_y_z_per_TPa": [14.4, 8.79, 6.27], "longitudinal_sound_speed_km_per_s": 3.53, "transverse_sound_speed_km_per_s": 2.0, "mean_sound_speed_km_per_s": 2.22, "debye_temperature_K": 256, "minimum_lattice_thermal_conductivity_W_per_m_K": 0.63}, "structure": {"cell": {"a": 7.926, "b": 10.492, "c": 7.44}, "sites": [["Cs", "4a", 0.0151, 0.1225, 0], ["Mo", "4a", 0.0063, 0.4718, 0.2302], ["I", "4a", 0.2255, 0.7393, 0.0571], ["O", "4a", 0.0569, 0.51, 0.9683], ["O", "4a", 0.0727, 0.1582, 0.5457], ["O", "4a", 0.1385, 0.6425, 0.671], ["O", "4a", 0.1399, 0.6546, 0.2544], ["O", "4a", 0.1896, 0.3862, 0.2619], ["O", "4a", 0.2165, 0.3835, 0.6767]], "relaxed_in": "r²SCAN", "starting_structure": "a measured one from the Crystallography Open Database"}, "ground_state": {"method": "r²SCAN", "program": "dft", "energy_above_hull_meV_per_atom": 0, "magnetic_order": "none"}, "run_times": {"this_property": ["r²SCAN relaxation in a fixed cell for the elastic constants, 7 runs (36 atoms, 36 k-points): from 70 s to 3.1 min (both of those: 7 steps) on 16 vCPUs, summing to 14 min."]}}